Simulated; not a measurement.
{"formula": "CuSnAsS4", "space_group": "Imma", "property": "lattice thermal conductivity", "of": {"temperature_K": 300}, "method": {"name": "harmonic phonons by finite displacements in r²SCAN", "program": "Our DFT code for the forces and phonopy 4.13 for the interpolation, with our own scripts for the force constants and sums", "known_error": "In our tests of r²SCAN, 11 of 136 crystals with a measured structure had an imaginary mode, and in 7 crystals whose lowest mode was at 20i to 73i cm⁻¹, VASP's lay within 9 cm⁻¹ of it."}, "notes": ["Wavevectors q are in the reciprocal axes of the conventional cell.", "The values leave out spin–orbit coupling.", "The remaining notes are on the crystal's structure and ground state.", "r²SCAN puts Cu's and Ag's filled d levels too high, so such a compound's gap is typically 0.6 to 1.1 eV too narrow, and can close."], "caution": "Some of these results are doubtful; see the notes after them.", "structure": {"cell": {"a": 7.319, "b": 7.501, "c": 10.314}, "sites": [["Cu", "4e", 0, 0.25, 0.634], ["Sn", "4a", 0, 0, 0], ["As", "4c", 0.25, 0.25, 0.25], ["S", "8h", 0, 0.0071, 0.2481], ["S", "8i", 0.2452, 0.25, 0.9989]], "relaxed_in": "r²SCAN", "starting_structure": "a calculated one from the Alexandria database"}, "values": {"conductivity_W_per_m_K": null}, "ground_state": {"method": "r²SCAN", "program": "our DFT code", "energy_above_hull_meV_per_atom": 60, "magnetic_order": "none"}, "notes_on_the_results": {"notes": ["No conductivity was calculated, since the Boltzmann equation needs every phonon to be real.", "There are imaginary modes at 3 of the 5 wavevectors that were calculated. The lowest calculated mode is 75i cm⁻¹ at q = (0, 1/2, 1/2). It has 71% of its kinetic energy on As and 20% on S. As moves furthest. So the crystal would distort at 0 K, unless zero-point motion prevents it. Heat can make such a structure stable, which harmonic phonons can't show."]}, "run_times": {"this_property": ["Our DFT code, r²SCAN single point (14 atoms, 6×6×6 k-mesh): 39 s on 4 vCPUs (Intel Xeon).", "Our DFT code, r²SCAN single point, 64 runs: from 12 s (14 atoms, 6×6×6 k-mesh) to 1.8 min (28 atoms, 108 k-points) on 16 vCPUs, summing to 61 min.", "Our DFT code, r²SCAN DFPT permittivity and Born charges with their ground state (14 atoms, 5×5×5 k-mesh, 7×7×7 k-mesh for the density and further k-points of its own for the field's response): 2.2 min on 16 vCPUs (Intel Xeon).", "phonopy, phonon spectrum and thermal properties from given force constants (14 atoms): 3 s on 4 vCPUs (AMD EPYC).", "phonopy, phonon density of states from given force constants (14 atoms): 2 s on 4 vCPUs (AMD EPYC).", "Together these used 17 vCPU-hours."]}}